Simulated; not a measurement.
{"formula": "Li5BrCl4", "space_group": "C2/m", "property": "band gap", "method": {"name": "HSE06, without phonons or spin–orbit coupling, but for the values that name the coupling", "program": "dft"}, "notes": ["Coordinates of k are in the reciprocal axes of the conventional cell."], "values": {"band_gap_eV": 6.81, "gap_type": "indirect", "valence_top_at": "zone-boundary point k = (1, 0, −0.5)", "conduction_bottom_at": "Γ", "least_direct_gap_eV": 6.9, "least_direct_gap_at": "Γ", "band_gap_with_spin_orbit_eV": 6.77}, "structure": {"cell": {"a": 12.173, "b": 3.671, "c": 8.998, "beta": 119.49}, "sites": [["Li", "2a", 0, 0, 0], ["Li", "4i", 0.2046, 0, 0.8088], ["Li", "4i", 0.3956, 0, 0.6082], ["Br", "2c", 0, 0, 0.5], ["Cl", "4i", 0.1978, 0, 0.2966], ["Cl", "4i", 0.3987, 0, 0.0955]], "relaxed_in": "r²SCAN", "starting_structure": "a calculated one from the Alexandria database"}, "ground_state": {"method": "r²SCAN", "program": "dft", "energy_above_hull_meV_per_atom": 8, "band_gap_eV": 6.41, "magnetic_order": "none"}, "notes_on_the_results": {"notes": ["The gap with spin–orbit coupling is HSE06's, less the 0.04 eV that the coupling takes from the gap in r²SCAN on this structure."], "on_the_method": {"known_error": "In our tests on 19 halides to which it gave over 6 eV, HSE06 was 2 eV narrower than the measured gap on average."}}, "run_times": {"this_property": ["HSE06 single point with band energies (10 atoms, 30 k-points, bands at 4 k-points): 20 s on 16 vCPUs (Intel Xeon).", "r²SCAN+SOC single point with band energies (10 atoms, 54 k-points, with a search for the band edges over many further k-points): 11 s on 16 vCPUs (Intel Xeon).", "Together these used 8.3 vCPU-minutes.", "Of these, the runs added for a study of the band edges with spin–orbit coupling (methods run: r²SCAN+SOC) used 2.9 vCPU-minutes.", "A calculation may also rest on runs that weren't added for it."]}}